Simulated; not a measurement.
{"material": "amorphous Al₀.₅Si₀.₅N₁.₁₇ on 4H-SiC", "family": "amorphous insulators on GaN and silicon carbide", "design": {"channel": "4H-SiC", "host": "Al", "guest": "Si", "share": 0.5, "nitrogen": 1}, "what": "one cell of amorphous Al₀.₅Si₀.₅N₁.₁₇", "formula": "Al30N70Si30", "method": "Quenched from the melt with the learned potential PET-MAD, which also gave the vibrations, and relaxed with its cell in r²SCAN (our DFT code). The gap with vibrations is from one snapshot, so its difference from the gap at rest is noisy. A gap is at Γ. It passes over one filled level for every 20 anions, and up to as many empty ones that are spread over fewer than ten atoms. The optical permittivity is from r²SCAN in VASP.", "check_against_measurements": {"summary": "Barriers for holes were compared with 18 photoemission values from three groups, mostly of simple oxides on GaN. A change of insulator within one group's values was 0.63 eV off, against 1.03 eV for predicting no change, but among the metal oxides alone it was hardly better than predicting no change. Barriers for electrons failed the same check (1.6 eV off, no better than no change), and oxynitrides, the interface's own dipole and the other properties are unchecked.", "properties": {"barrier for holes": {"bar": "missed, with an error in a change of 0.63 eV, where 0.5 was allowed and predicting no change gives 1.03", "least_change_taken_as_resolved": "0.65 eV"}}, "failed": {"barrier for electrons": "an error in a change of 1.63 eV, against a bar of 0.50 and 1.60 for predicting no change"}}, "known_limit": "Against 12 measured cases on GaN and SiC, ten of this method's conduction edges were within about 0.8 eV, as often high as low. MgO's was about 3 eV too low, and that of an oxide of Al and Ti 1.5 eV too high. So a change in the barrier for electrons between insulators was no better than predicting none.", "caveats": ["By our own rule, a cell is partly crystallised if its cations' strongest Bragg peak is over half a perfect crystal's. Glassy ones have 0.15 to 0.4 of it, and some lie between.", "The hybrid's gaps of these glasses can miss those of real films by about 2 eV either way. Silica's is 9.9 eV against a measured 8.9 (Afanas'ev and Stesmans, 2000), and MgO's barriers on GaN are 2.3 eV for holes and 0.1 for electrons, against a measured 1.2 and 2.8 (Supardan and colleagues, 2019)."], "quench_ps": 13.8, "partly_crystallised": false, "density_g_cm3": 2.706, "optical_permittivity_zz": 3.779, "gap_ev": {"r2scan": 3.13, "hse06": 3.981, "dielectric_dependent_pbe0": 4.847, "dielectric_dependent_pbe0_with_vibrations": 4.634}, "cations": {"Al": {"anions_around": 3.967, "median_bond_angstrom": 1.901}, "Si": {"anions_around": 3.933, "median_bond_angstrom": 1.747}}, "largest_force_left_ev_angstrom": 0.031, "structure_from_learned_potential": {"lattice_angstrom": [[11.76, 0.0, 0.0], [0.0, 11.76, 0.0], [0.0, 0.0, 11.76]], "sites_fractional": [["N", 0.6584, 0.5398, 0.3795], ["Al", 0.031, 0.1398, 0.0976], ["Al", 0.5565, 0.4747, 0.2764], ["Si", 0.5648, 0.8958, 0.9962], ["N", 0.1724, 0.2023, 0.0701], ["N", 0.1916, 0.4768, 0.0154], ["N", 0.6649, 0.5597, 0.0262], ["N", 0.3388, 0.5506, 0.3846], ["Al", 0.1741, 0.1041, 0.9282], ["N", 0.965, 0.292, 0.055], ["Al", 0.7988, 0.5723, 0.2937], ["N", 0.0489, 0.0158, 0.9928], ["N", 0.7424, 0.5184, 0.7868], ["Si", 0.2392, 0.8905, 0.7133], ["N", 0.3644, 0.2311, 0.7647], ["N", 0.6994, 0.6005, 0.5821], ["Si", 0.228, 0.6198, 0.4588], ["Si", 0.8702, 0.2939, 0.939], ["Al", 0.483, 0.488, 0.7483], ["N", 0.1309, 0.3542, 0.6647], ["N", 0.9829, 0.7343, 0.5698], ["N", 0.044, 0.4653, 0.254], ["Si", 0.5384, 0.6388, 0.0626], ["N", 0.9386, 0.3726, 0.8309], ["N", 0.9411, 0.2002, 0.6701], ["Al", 0.3634, 0.965, 0.8624], ["N", 0.1142, 0.5322, 0.4968], ["N", 0.5363, 0.6376, 0.7631], ["Al", 0.9382, 0.945, 0.9089], ["Si", 0.4702, 0.8151, 0.3744], ["Al", 0.9402, 0.3932, 0.1716], ["Si", 0.6758, 0.4749, 0.9031], ["N", 0.5434, 0.4198, 0.8836], ["Si", 0.405, 0.2109, 0.9007], ["Si", 0.525, 0.3369, 0.0047], ["N", 0.5136, 0.7124, 0.4663], ["Al", 0.8531, 0.6358, 0.5423], ["Al", 0.9168, 0.2471, 0.5202], ["N", 0.8139, 0.7187, 0.2244], ["Al", 0.2432, 0.638, 0.0337], ["N", 0.2787, 0.382, 0.2282], ["N", 0.3585, 0.0879, 0.9611], ["Al", 0.3416, 0.4743, 0.9438], ["Al", 0.2476, 0.3413, 0.7626], ["Si", 0.1473, 0.3772, 0.5263], ["N", 0.9356, 0.6084, 0.8815], ["N", 0.491, 0.1866, 0.583], ["Si", 0.7208, 0.1715, 0.4166], ["N", 0.6413, 0.9738, 0.8953], ["Al", 0.4335, 0.7264, 0.8516], ["N", 0.8363, 0.158, 0.8982], ["N", 0.8659, 0.1549, 0.4068], ["N", 0.872, 0.9783, 0.7552], ["Si", 0.0054, 0.4757, 0.3939], ["N", 0.1648, 0.7417, 0.3964], ["Al", 0.0554, 0.9329, 0.2402], ["Si", 0.639, 0.1709, 0.6023], ["Al", 0.9856, 0.8703, 0.6821], ["Si", 0.044, 0.6012, 0.621], ["Al", 0.1166, 0.3309, 0.99], ["N", 0.3234, 0.4914, 0.7831], ["Si", 0.3991, 0.1245, 0.6719], ["N", 0.3754, 0.3257, 0.9915], ["N", 0.129, 0.8916, 0.6075], ["N", 0.4448, 0.8588, 0.9277], ["N", 0.5551, 0.9218, 0.3618], ["N", 0.0215, 0.3436, 0.4599], ["N", 0.8932, 0.5593, 0.4129], ["N", 0.3588, 0.9927, 0.6947], ["Al", 0.3779, 0.6321, 0.2543], ["Si", 0.072, 0.8176, 0.4833], ["N", 0.9754, 0.8865, 0.3755], ["N", 0.4195, 0.1757, 0.1785], ["Si", 0.8893, 0.5037, 0.7856], ["N", 0.2342, 0.6378, 0.1891], ["Al", 0.2991, 0.2621, 0.1341], ["N", 0.6065, 0.7688, 0.054], ["N", 0.8029, 0.4483, 0.201], ["N", 0.5088, 0.5935, 0.1952], ["N", 0.7527, 0.3708, 0.9751], ["N", 0.5823, 0.3675, 0.1401], ["N", 0.8352, 0.8306, 0.97], ["N", 0.9847, 0.0642, 0.2231], ["N", 0.1664, 0.8673, 0.167], ["N", 0.5524, 0.9926, 0.1072], ["Si", 0.0658, 0.6829, 0.8582], ["N", 0.7586, 0.7503, 0.7637], ["Si", 0.4654, 0.098, 0.0704], ["N", 0.3631, 0.7851, 0.2917], ["Al", 0.442, 0.3241, 0.52], ["Al", 0.1773, 0.4874, 0.1795], ["Si", 0.7093, 0.4339, 0.0991], ["N", 0.9934, 0.8077, 0.8213], ["Al", 0.6711, 0.1264, 0.8869], ["N", 0.7046, 0.2873, 0.5168], ["N", 0.6456, 0.1594, 0.2957], ["N", 0.1335, 0.2484, 0.8514], ["N", 0.5068, 0.4535, 0.5888], ["N", 0.7758, 0.9545, 0.3059], ["Si", 0.2226, 0.7699, 0.2564], ["Al", 0.6196, 0.01, 0.2487], ["Al", 0.1484, 0.8813, 0.9965], ["N", 0.2996, 0.6252, 0.581], ["Si", 0.2677, 0.6269, 0.7191], ["N", 0.4042, 0.6205, 0.983], ["Al", 0.6581, 0.4467, 0.5209], ["Al", 0.7389, 0.8981, 0.8105], ["Al", 0.6827, 0.9286, 0.4487], ["N", 0.1464, 0.7289, 0.9644], ["N", 0.7533, 0.7759, 0.4493], ["N", 0.307, 0.7614, 0.7595], ["Si", 0.3329, 0.4015, 0.3552], ["Al", 0.7568, 0.7494, 0.0815], ["Si", 0.6748, 0.6369, 0.7248], ["N", 0.1243, 0.618, 0.7395], ["Al", 0.4346, 0.5847, 0.5215], ["N", 0.2831, 0.344, 0.482], ["Si", 0.6501, 0.6672, 0.4599], ["Si", 0.8951, 0.0404, 0.3296], ["Si", 0.8318, 0.8171, 0.3279], ["N", 0.5459, 0.1953, 0.9624], ["Al", 0.5305, 0.25, 0.2543], ["Si", 0.8671, 0.736, 0.8628], ["N", 0.6874, 0.0651, 0.5172], ["N", 0.206, 0.9519, 0.8505], ["Si", 0.8409, 0.1268, 0.7512], ["Si", 0.031, 0.2891, 0.748], ["N", 0.4778, 0.3594, 0.3611], ["N", 0.923, 0.5344, 0.6497], ["N", 0.6957, 0.1583, 0.7327]]}, "structure_after_r2scan": {"lattice_angstrom": [[12.04, -0.083, -0.03], [-0.083, 11.435, 0.067], [-0.03, 0.067, 11.735]], "sites_fractional": [["N", 0.6605, 0.5372, 0.3759], ["Al", 0.033, 0.1415, 0.0982], ["Al", 0.5553, 0.4762, 0.2755], ["Si", 0.5654, 0.8978, 0.9922], ["N", 0.1739, 0.2009, 0.0703], ["N", 0.194, 0.4776, 0.0162], ["N", 0.6696, 0.5611, 0.0314], ["N", 0.3356, 0.5531, 0.3864], ["Al", 0.1726, 0.1045, 0.9306], ["N", 0.969, 0.2931, 0.0534], ["Al", 0.8005, 0.5664, 0.295], ["N", 0.044, 0.0165, 0.9936], ["N", 0.7436, 0.5151, 0.7873], ["Si", 0.2347, 0.8925, 0.7176], ["N", 0.3636, 0.233, 0.7669], ["N", 0.7005, 0.5969, 0.5805], ["Si", 0.2281, 0.6237, 0.4607], ["Si", 0.8722, 0.2909, 0.9406], ["Al", 0.4833, 0.4889, 0.7498], ["N", 0.1322, 0.3528, 0.6633], ["N", 0.9817, 0.7343, 0.569], ["N", 0.0452, 0.4704, 0.2507], ["Si", 0.5364, 0.639, 0.0626], ["N", 0.938, 0.3679, 0.8299], ["N", 0.9431, 0.199, 0.6691], ["Al", 0.3565, 0.9631, 0.868], ["N", 0.1147, 0.5336, 0.4969], ["N", 0.5406, 0.642, 0.7608], ["Al", 0.9314, 0.9525, 0.9091], ["Si", 0.4736, 0.8164, 0.3711], ["Al", 0.9426, 0.3942, 0.1702], ["Si", 0.6794, 0.4744, 0.9058], ["N", 0.5481, 0.4229, 0.8853], ["Si", 0.4052, 0.2117, 0.9026], ["Si", 0.5241, 0.3398, 0.0068], ["N", 0.517, 0.7098, 0.4629], ["Al", 0.8533, 0.6311, 0.5411], ["Al", 0.9362, 0.2374, 0.5167], ["N", 0.8127, 0.7154, 0.2208], ["Al", 0.2466, 0.6427, 0.0332], ["N", 0.276, 0.3803, 0.2305], ["N", 0.3573, 0.0875, 0.9659], ["Al", 0.3377, 0.4757, 0.9446], ["Al", 0.2466, 0.3401, 0.7618], ["Si", 0.1521, 0.3757, 0.5251], ["N", 0.9359, 0.6048, 0.8807], ["N", 0.491, 0.1819, 0.5874], ["Si", 0.7195, 0.1749, 0.4186], ["N", 0.6415, 0.9732, 0.8905], ["Al", 0.4359, 0.7274, 0.848], ["N", 0.8358, 0.1519, 0.8989], ["N", 0.8623, 0.1581, 0.4081], ["N", 0.8703, 0.9777, 0.752], ["Si", 0.0093, 0.4762, 0.3915], ["N", 0.1644, 0.7481, 0.398], ["Al", 0.0526, 0.935, 0.241], ["Si", 0.6368, 0.1706, 0.6025], ["Al", 0.9834, 0.8729, 0.6828], ["Si", 0.0424, 0.5991, 0.621], ["Al", 0.1179, 0.3324, 0.9902], ["N", 0.3239, 0.4913, 0.7836], ["Si", 0.3965, 0.124, 0.6745], ["N", 0.3785, 0.3282, 0.9941], ["N", 0.1257, 0.8949, 0.6107], ["N", 0.4465, 0.8607, 0.9262], ["N", 0.5618, 0.9217, 0.3562], ["N", 0.0334, 0.338, 0.4527], ["N", 0.8959, 0.5545, 0.4123], ["N", 0.351, 0.9913, 0.6975], ["Al", 0.3754, 0.6356, 0.255], ["Si", 0.0701, 0.8212, 0.4843], ["N", 0.9716, 0.8882, 0.3749], ["N", 0.4192, 0.1735, 0.1806], ["Si", 0.8874, 0.5002, 0.7844], ["N", 0.2369, 0.6427, 0.1888], ["Al", 0.2998, 0.2598, 0.1349], ["N", 0.6069, 0.769, 0.0503], ["N", 0.8068, 0.4396, 0.2029], ["N", 0.5023, 0.5961, 0.1957], ["N", 0.7558, 0.3673, 0.9777], ["N", 0.5832, 0.3679, 0.1422], ["N", 0.8298, 0.8293, 0.9645], ["N", 0.9866, 0.0716, 0.2272], ["N", 0.1634, 0.8734, 0.1682], ["N", 0.5561, 0.9938, 0.1052], ["Si", 0.0645, 0.6813, 0.8587], ["N", 0.7637, 0.7484, 0.7593], ["Si", 0.4652, 0.0966, 0.0719], ["N", 0.361, 0.7925, 0.2966], ["Al", 0.4427, 0.3219, 0.521], ["Al", 0.1782, 0.4883, 0.18], ["Si", 0.7125, 0.4282, 0.1026], ["N", 0.9937, 0.8095, 0.8231], ["Al", 0.6702, 0.1289, 0.8849], ["N", 0.6898, 0.2883, 0.5142], ["N", 0.6478, 0.1629, 0.2953], ["N", 0.1336, 0.2498, 0.8517], ["N", 0.504, 0.455, 0.5897], ["N", 0.7771, 0.9567, 0.3005], ["Si", 0.2234, 0.7764, 0.2584], ["Al", 0.627, 0.0116, 0.2437], ["Al", 0.1391, 0.8814, 0.9979], ["N", 0.2996, 0.6273, 0.5828], ["Si", 0.2643, 0.626, 0.7206], ["N", 0.4051, 0.6211, 0.982], ["Al", 0.6519, 0.4456, 0.5209], ["Al", 0.7406, 0.8948, 0.8146], ["Al", 0.685, 0.9272, 0.4456], ["N", 0.1435, 0.7264, 0.9661], ["N", 0.7545, 0.7746, 0.4457], ["N", 0.3042, 0.7618, 0.7635], ["Si", 0.3324, 0.4006, 0.3563], ["Al", 0.7526, 0.7387, 0.076], ["Si", 0.6768, 0.6354, 0.7229], ["N", 0.1231, 0.6165, 0.7392], ["Al", 0.431, 0.586, 0.5225], ["N", 0.2854, 0.3408, 0.485], ["Si", 0.6513, 0.6654, 0.4571], ["Si", 0.8939, 0.0435, 0.3282], ["Si", 0.8307, 0.8159, 0.3238], ["N", 0.5438, 0.1958, 0.9615], ["Al", 0.5287, 0.2473, 0.2575], ["Si", 0.8696, 0.7348, 0.8598], ["N", 0.6873, 0.0628, 0.5194], ["N", 0.2031, 0.9538, 0.8556], ["Si", 0.8388, 0.1278, 0.7489], ["Si", 0.0322, 0.289, 0.748], ["N", 0.4736, 0.3595, 0.3611], ["N", 0.9232, 0.5292, 0.6485], ["N", 0.6983, 0.1651, 0.7321]]}, "run_times": ["r²SCAN and HSE06 on the channel's crystal in our DFT code (8 atoms): 8 s on 16 vCPUs (Intel Xeon).", "melt, quench and vibrations of the glass with PET-MAD, 6 runs (130 atoms): 1,259 to 3,785 s each on 4 vCPUs (AMD EPYC, Intel Xeon).", "r²SCAN relaxation of the glass in our DFT code, 5 runs (130 atoms): 117 to 394 s each on 16 vCPUs (AMD EPYC, Intel Xeon).", "levels of the glass in our DFT code, once with HSE06 and twice with dielectric-dependent PBE0, 5 runs (130 atoms): 137 to 277 s each on 16 vCPUs (AMD EPYC, Intel Xeon).", "r²SCAN relaxation of the glass in our DFT code, with no result: 255 s on 16 vCPUs (Intel Xeon).", "melt and quench of the insulator on the channel with PET-MAD, 10 runs (306 atoms): 851 to 1,942 s each on 16 vCPUs (AMD EPYC, Intel Xeon).", "r²SCAN relaxation of the stack in our DFT code, 10 runs (402 atoms): 151 to 547 s each on 16 vCPUs (AMD EPYC, Intel Xeon)."]}